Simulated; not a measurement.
{"formula": "Pd2HfAl", "space_group": "Fm-3m", "property": "relaxed structure and ground state", "method": {"name": "vdW-DF-cx", "program": "VASP 6.6.1", "in_general": "The crystal is relaxed with density functional theory in VASP, a plane-wave PAW code, using vdW-DF-cx, a nonlocal van der Waals functional, with spin. DFT starts from a learned potential's guess (PET-MAD or PET-OMat) where that lies near the starting structure, and from the starting structure too where the guess goes far. A few collinear magnetic orders are tried wherever a moment survives, and the relaxation keeps the starting symmetry unless such an order lowers it. All this is at 0 K, for perfectly ordered crystals, without zero-point energy, spin–orbit coupling or a Hubbard U. VASP gives the energies, forces and stresses, and our own optimiser moves the atoms and the cell, with the stress corrected for the finite cutoff."}, "structure": {"cell": {"a": 6.361}, "sites": [["Pd", "8c", 0.25, 0.25, 0.25], ["Hf", "4a", 0, 0, 0], ["Al", "4b", 0.5, 0.5, 0.5]], "relaxed_in": "vdW-DF-cx", "starting_structure": "a calculated one from the Materials Project", "before_relaxation": {"space_group": "Fm-3m", "cell": {"a": 6.379}, "sites": [["Pd", "8c", 0.25, 0.25, 0.25], ["Hf", "4a", 0, 0, 0], ["Al", "4b", 0.5, 0.5, 0.5]]}}, "values": {"volume_Å3_per_atom": 16.09, "density_g_per_cm3": 10.79, "formation_energy_eV_per_atom": -0.829, "band_gap_eV": 0.0, "magnetic_order": "none"}, "notes_on_the_results": {"notes": ["Relaxed Pd₂HfAl: space group Fm-3m, 4 atoms in the primitive cell, 16.09 Å³ per atom, 10.79 g/cm³", "Neighbours: Pd has 4 Hf at 2.75 Å, 4 Al at 2.75 Å and 6 Pd at 3.18 Å. Hf has 8 Pd at 2.75 Å and 6 Al at 3.18 Å. Al has 8 Pd at 2.75 Å and 6 Hf at 3.18 Å.", "Formation energy: −0.829 eV per atom, from fcc Pd (space group Fm-3m), hcp Hf (space group P6_3/mmc) and fcc Al (space group Fm-3m).", "Magnetism: no moments. No lower state came from starting with parallel spins.", "Band gap (vdW-DF-cx): none, so it is a metal. The density of states at the Fermi level, averaged over about 0.1 eV, is 0.58 per eV per atom."]}, "run_times": {"this_calculation": ["VASP, vdW-DF-cx single point, 3 runs (4 atoms, light settings): from 21 s (4×4×4 k-mesh, spin-polarised) to 67 s (7×7×7 k-mesh) on 16 vCPUs, summing to 2.0 min.", "The learned potential PET-OMat, finite-difference Hessian to precondition DFT's relaxation, 2 runs (4 atoms): 7 s each on 4 vCPUs (Intel Xeon).", "VASP, vdW-DF-cx relaxation, 2 runs (4 atoms, 3 steps): 55 s (7×7×7 k-mesh) and 98 s (12×12×12 k-mesh) on 16 vCPUs.", "VASP, vdW-DF-cx single point with band energies (4 atoms, 9×9×9 k-mesh, bands at 72 k-points): 42 s on 16 vCPUs (Intel Xeon).", "Together these used 85 vCPU-minutes."]}}